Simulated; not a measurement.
{"material": "amorphous Si₇₅Ti₂₅ oxide", "family": "silicate glasses and oxynitrides", "design": {"base": "Si", "second": "Ti", "second_percent": 25, "third": null, "third_percent": 0, "fourth": null, "fourth_percent": 0, "nitrogen": 0}, "nominal_atomic_percent": {"O": 66.67, "Si": 25.0, "Ti": 8.33}, "method": "One cell of this glass, which learned potentials quenched from the melt and DFT then relaxed. One cell's values scatter about the glass's. Springs kept the hot anions from pairing. So fast a quench leaves more disorder than a real glass has, and the composition may really crystallise or unmix. VASP then calculated the cells in r²SCAN+rVV10 at one k-point, without spin. A cell counts as relaxed if no force is over 0.15 eV/Å. A learned potential proposes how the ions follow a strain or a field, and directions in which it slides are pinned. That can leave one cell's modulus a fifth too high. The moduli are Voigt's averages, an upper bound. Neighbours are counted within 1.32 times the cation's usual distance to its three nearest anions, and their means are over the cations. The mean bond length averages each kind of bond's median. The formation energy is from the elements' crystals and molecules, whose runs had their own cutoff and k-meshes, with no correction. The electrons' responses are plain r²SCAN's. The spectrum is of independent electrons on a finer mesh, with the empty bands raised by HSE06's shift. Tauc's line is fitted where α is 30,000 to 200,000 per cm, and no gap is given where it ends well below the cells' lowest transitions. The index is at 633 nm, from ε∞ in a finite field, with that spectrum's dispersion.", "check_against_measurements": {"summary": "Against measurements on dense films and bulk glasses of oxides and oxynitrides, this method's mean error, and its root-mean-square error in a change, were: density 1% low and 5% (45 cases); Young's modulus 18% low and 21% (29 cases); index 1% high and 3% (34 cases); dielectric constant κ 3% low and 37% (76 cases); Tauc gap 13% low and 23% (31 cases, and 1 with no value). Over amorphous materials of all sorts, they were 1% high and 2% for 50 bond lengths, and 1% high and 13% for 53 coordination numbers. No formation energy or thermal conductivity was compared.", "properties": {"density": {"bar": "met", "least_change_taken_as_resolved": "12%"}, "Young's modulus": {"bar": "missed, with an error in a change of 21% (23% among films), against a bar of 11% and 64% for predicting no change", "least_change_taken_as_resolved": "26%"}, "refractive index": {"bar": "missed, with an error in a change of 4.1% among films, against a bar of 3.5% and 19% for predicting no change", "least_change_taken_as_resolved": "7%"}, "dielectric constant κ": {"bar": "missed, with an error in a change of 37% (45% among films), against a bar of 15% and 90% for predicting no change", "least_change_taken_as_resolved": "45%"}, "Tauc gap": {"bar": "missed, with an error in a change of 23%, against a bar of 9% and 39% for predicting no change", "least_change_taken_as_resolved": "26%"}, "mean bond length": {"bar": "missed, with an error in a change of 2.7% among films, against a bar of 2% and 22% for predicting no change", "least_change_taken_as_resolved": "4%"}, "mean coordination number": {"bar": "missed, with an error in a change of 13% (15% among films), against a bar of 10% and 69% for predicting no change", "least_change_taken_as_resolved": "17%"}}}, "atoms_in_the_cell": {"O": 66, "Si": 25, "Ti": 8}, "density_g_per_cm3": 2.569, "youngs_modulus_gpa": 68.648, "mean_coordination": 4.091, "mean_bond_length_angstrom": 1.677, "formation_energy_ev_per_atom": -3.021, "static_dielectric_constant": 5.986, "refractive_index": 1.643, "tauc_gap_ev": 5.055, "bulk_modulus_gpa": 45.508, "shear_modulus_gpa": 27.49, "electronic_dielectric_constant": 2.636, "hse06_gap_between_levels_at_gamma_ev": 4.446, "failures": [], "structure_from_the_learned_potential": {"cubic_cell_side_angstrom": 11.141, "positions_angstrom": {"O": [[11.08, 1.898, 9.724], [2.991, 7.2, 6.916], [5.418, 10.274, 3.246], [8.28, 1.995, 0.301], [10.938, 3.073, 7.269], [0.89, 4.948, 2.846], [8.212, 8.57, 2.828], [9.37, 5.893, 10.145], [9.422, 3.985, 1.219], [6.884, 4.519, 11.08], [7.558, 6.615, 4.586], [0.272, 6.115, 0.467], [4.081, 4.277, 10.074], [9.736, 6.36, 3.16], [1.391, 2.023, 4.489], [4.924, 6.572, 8.664], [4.691, 8.923, 8.263], [3.228, 1.926, 10.608], [7.569, 10.778, 1.142], [0.664, 6.856, 4.702], [3.602, 0.728, 4.146], [7.526, 6.206, 1.917], [5.027, 5.584, 4.734], [9.425, 7.976, 0.53], [6.306, 3.481, 4.306], [9.802, 10.554, 10.987], [6.895, 0.968, 4.961], [2.597, 10.18, 8.04], [1.756, 3.625, 9.11], [9.141, 8.996, 8.503], [2.647, 6.368, 1.465], [6.532, 4.412, 8.286], [2.03, 4.757, 5.715], [7.286, 10.248, 7.309], [10.428, 10.035, 2.357], [5.844, 1.333, 11.013], [5.626, 7.731, 3.516], [5.737, 8.811, 1.019], [10.507, 1.646, 1.607], [3.607, 3.656, 3.664], [4.856, 0.368, 7.442], [0.021, 7.945, 9.668], [5.59, 7.571, 6.241], [8.712, 4.28, 6.707], [1.246, 8.603, 1.431], [6.822, 8.782, 9.659], [4.307, 10.717, 9.996], [5.357, 4.781, 2.161], [1.217, 11.055, 0.658], [1.639, 1.406, 7.764], [1.54, 10.882, 5.777], [11.05, 5.649, 7.186], [3.929, 0.342, 1.424], [5.566, 6.452, 0.016], [8.282, 2.276, 3.02], [1.955, 4.002, 0.579], [5.71, 1.641, 2.718], [8.754, 3.382, 9.17], [1.581, 10.673, 3.233], [0.336, 8.17, 7.115], [7.681, 0.078, 9.612], [7.293, 2.088, 7.412], [10.608, 4.446, 4.888], [3.559, 8.647, 2.377], [3.427, 8.212, 10.893], [0.091, 10.437, 8.169]], "Si": [[4.119, 10.437, 8.395], [10.364, 7.053, 10.772], [4.313, 0.818, 11.067], [1.414, 5.355, 1.281], [1.995, 0.518, 4.423], [4.605, 0.482, 2.9], [5.139, 8.876, 2.536], [5.062, 4.34, 3.712], [10.327, 4.373, 6.533], [8.252, 7.011, 3.144], [0.844, 10.103, 1.935], [2.711, 7.973, 1.187], [2.725, 3.448, 10.391], [7.771, 9.792, 8.812], [10.968, 5.73, 3.919], [10.75, 8.877, 8.38], [1.398, 11.006, 7.381], [7.347, 0.686, 11.087], [9.129, 2.437, 1.657], [6.867, 2.057, 3.771], [0.73, 2.527, 8.472], [5.969, 6.886, 4.834], [7.833, 3.537, 7.849], [6.332, 5.527, 1.143], [4.468, 7.533, 7.419]], "Ti": [[6.549, 0.624, 6.723], [8.73, 4.315, 10.7], [5.526, 5.149, 9.587], [10.895, 0.746, 0.01], [8.989, 9.542, 1.391], [1.22, 6.717, 6.446], [1.916, 3.771, 4.34], [5.261, 8.26, 10.522]]}}, "structure_relaxed_by_dft": {"cubic_cell_side_angstrom": 11.144, "positions_angstrom": {"O": [[11.068, 1.909, 9.722], [2.996, 7.206, 6.932], [5.419, 10.271, 3.244], [8.278, 2.006, 0.304], [10.945, 3.078, 7.262], [0.897, 4.958, 2.848], [8.206, 8.579, 2.83], [9.359, 5.896, 10.145], [9.425, 3.983, 1.236], [6.9, 4.527, 11.079], [7.562, 6.61, 4.585], [0.265, 6.11, 0.467], [4.079, 4.286, 10.091], [9.752, 6.385, 3.158], [1.378, 2.019, 4.477], [4.931, 6.601, 8.699], [4.703, 8.939, 8.262], [3.213, 1.926, 10.609], [7.558, 10.787, 1.134], [0.683, 6.865, 4.704], [3.598, 0.719, 4.143], [7.541, 6.211, 1.914], [5.029, 5.578, 4.73], [9.429, 7.984, 0.53], [6.316, 3.473, 4.307], [9.79, 10.555, 10.971], [6.89, 0.952, 4.968], [2.599, 10.189, 8.063], [1.748, 3.633, 9.112], [9.146, 9.011, 8.518], [2.651, 6.371, 1.454], [6.543, 4.426, 8.306], [2.021, 4.748, 5.702], [7.283, 10.242, 7.31], [10.419, 10.039, 2.333], [5.836, 1.356, 11.018], [5.623, 7.726, 3.521], [5.752, 8.798, 1.021], [10.512, 1.633, 1.595], [3.613, 3.642, 3.651], [4.857, 0.382, 7.455], [0.024, 7.94, 9.672], [5.596, 7.556, 6.254], [8.718, 4.288, 6.714], [1.246, 8.598, 1.429], [6.825, 8.784, 9.667], [4.313, 10.725, 10.007], [5.371, 4.773, 2.159], [1.22, 11.043, 0.646], [1.64, 1.408, 7.77], [1.561, 10.882, 5.782], [11.061, 5.656, 7.184], [3.925, 0.34, 1.424], [5.568, 6.452, 0.027], [8.289, 2.25, 3.022], [1.946, 3.999, 0.582], [5.713, 1.635, 2.719], [8.766, 3.371, 9.177], [1.564, 10.677, 3.23], [0.324, 8.175, 7.111], [7.661, 0.09, 9.61], [7.299, 2.093, 7.416], [10.599, 4.461, 4.882], [3.563, 8.65, 2.373], [3.436, 8.225, 10.89], [0.099, 10.437, 8.173]], "Si": [[4.123, 10.446, 8.408], [10.359, 7.05, 10.775], [4.308, 0.827, 11.072], [1.415, 5.358, 1.281], [1.991, 0.516, 4.42], [4.606, 0.476, 2.898], [5.147, 8.872, 2.534], [5.071, 4.332, 3.71], [10.335, 4.379, 6.529], [8.258, 7.018, 3.146], [0.838, 10.099, 1.927], [2.716, 7.979, 1.181], [2.72, 3.451, 10.393], [7.772, 9.8, 8.819], [10.976, 5.743, 3.92], [10.752, 8.88, 8.388], [1.406, 11.009, 7.386], [7.336, 0.7, 11.086], [9.136, 2.428, 1.661], [6.87, 2.043, 3.778], [0.724, 2.53, 8.471], [5.973, 6.88, 4.839], [7.84, 3.542, 7.859], [6.346, 5.527, 1.146], [4.476, 7.542, 7.435]], "Ti": [[6.551, 0.623, 6.735], [8.748, 4.307, 10.707], [5.531, 5.159, 9.602], [10.9, 0.734, 11.141], [8.968, 9.543, 1.388], [1.222, 6.733, 6.452], [1.927, 3.765, 4.324], [5.266, 8.254, 10.525]]}}, "run_times": ["melt and quench on the learned potential PET-MAD-S 1.6 (with VASP's single points, to correct its pressure), 6 runs (99 to 102 atoms): 5,282 to 10,999 s each on 4 vCPUs (AMD EPYC).", "r²SCAN+rVV10 relaxation in VASP, 6 runs (99 to 102 atoms): 369 to 978 s each on 16 vCPUs (AMD EPYC, Intel Xeon).", "r²SCAN response to a field in VASP, 4 runs (99 to 102 atoms): 988 to 2,212 s each on 16 vCPUs (AMD EPYC, Intel Xeon).", "r²SCAN response to a field in VASP (again, by damped steps, as the Born charges had missed their sum rule), 4 runs (99 to 102 atoms): 2,126 to 3,408 s each on 16 vCPUs (AMD EPYC, Intel Xeon).", "r²SCAN+rVV10 force constants in VASP, 4 runs (99 to 102 atoms): 567 to 910 s each on 16 vCPUs (AMD EPYC, Intel Xeon).", "r²SCAN+rVV10 elastic constants in VASP, 6 runs (99 to 102 atoms): 1,046 to 1,763 s each on 16 vCPUs (AMD EPYC).", "HSE06 levels in VASP, 4 runs (99 to 102 atoms): 152 to 212 s each on 16 vCPUs (AMD EPYC, Intel Xeon).", "r²SCAN optical spectrum in VASP, 4 runs (99 to 102 atoms): 659 to 1,747 s each on 16 vCPUs (AMD EPYC)."]}